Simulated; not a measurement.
{"reaction": "[Hg(H₂O)₆]²⁺ + CH₂N₅⁻ ⇌ [Hg(CH₃N₅)(OH)(H₂O)₂]⁺ + 3 H₂O", "what": "Binding of CH₂N₅⁻, to give Hg(II) with 1 × 5-aminotetrazolate, at a net charge of +1", "ligand": {"name": "5-aminotetrazolate", "as_a_neutral_molecule": "CH₃N₅", "SMILES_without_its_movable_protons,_and_with_its_donors_numbered": "Nc1[n-:1][n:2][n:3][n:4]1"}, "about": "An equilibrium in water at 25 °C and infinite dilution, of the sort that decides what wet etches, cleans and polishes dissolve and keep in solution. A complex here has one central atom, and is given in its lowest form found, with whatever number of bound waters that has. Ions and ligands are crossed to fill series, so many of these species would really precipitate, polymerise or react further, or form too slowly to be seen, and none of that is considered.", "series": ["Binding of CH₂N₅⁻, to give M(II) with 1 × 5-aminotetrazolate, at a net charge of +1", "Binding of L, with a charge of −1, to give Hg(II) with 1 × L, at a net charge of +1", "Binding of CH₂N₅⁻, to give Hg(II) with n × 5-aminotetrazolate, at a net charge of +2 − n"], "method": {"solvent": "There are two models of the water, both inside a continuum. The fuller one gives each solute 12 explicit outer waters, beyond any that are bound to its centre. The other has no outer waters. The continuum has no hydrogen bonds, and hydrates small or highly charged ions too weakly, so without outer waters a reaction that neutralises charge is often too favourable by many powers of ten.", "structures": "The learned potential OrbMol-v2, with a cheap continuum and corrections from DFT, searched the number of bound waters, the donors, the protons' places, the shape and the conformation. The lowest forms were then relaxed in B3LYP-D4 by PySCF, in C-PCM water with SMD's radii, with def2-SVP on H to F, def2-TZVP on heavier atoms (less the main groups' f functions), and diffuse functions on N, chalcogens and halogens. They were ranked by their free energy in ωB97M-V, the main method, less 8 kJ/mol for each bound water, which is our estimate of its gain from outer waters. The lowest was given outer waters, as were any close second and any likely form with one or two more bound waters, which may last only among outer ones. The lowest of those was then taken, by that method and the potential's vibrations, or by DFT's own where those were in doubt. It's used in every method. The model with no outer waters uses the form from which that cluster was begun, which needn't be its own lowest. Except under its clusters, a species is described below as it is with no outer waters.", "outer_waters": "The learned potential searched about 250 arrangements of the outer waters on that form, and B3LYP-D4 relaxed the whole of the likeliest cluster in which the solute keeps its protons and ligands. Its vibrations are from one-sided differences of DFT's forces, less the potential's estimate of their anharmonic error. A solute X has the chemical potential of X(H₂O)₁₂, less that of (H₂O)₁₂ at a twelfth of the liquid's concentration. One minimum so stands for the liquid's many arrangements. Bound waters may come off as it relaxes, which leaves more than 12 outer ones, and those further ones are subtracted at water's own chemical potential. The solute's conformation isn't searched again among the waters, so it may keep an inner hydrogen bond that they would really open. A free ligand, or an ion with only water's ligands, usually has the mean of two or three independent searches. Any CCSD(T) value with outer waters is ωB97M-V's, plus what CCSD(T) changes in the reaction without them, in which each proton is for this counted as H₃O⁺ less H₂O. There is none if a species has another form among the waters.", "free_energies": "All methods share the terms for nuclear motion: a rigid rotor with B3LYP-D4's unscaled harmonic vibrations, from differences of its forces, with Grimme's free-rotor entropy for modes under about 100 cm⁻¹. Small imaginary wavenumbers, which waters' nearly free turns often give, count as real. The terms include the spin's multiplicity and the symmetry number, which for a complex and its clusters is that of its donors on the nearest ideal polyhedron, halved if it's chiral and its ligand isn't. A linear complex has the whole molecule's, if that is larger. Other forms, conformers and orbital degeneracy aren't counted. Solutes are at 1 mol/L, and water is the pure liquid.", "energies": "Final energies are single points by PySCF, in the def2-TZVPD basis with density fitting, in SMD's continuum of water at 25 °C, with SMD18's radii for Br and I and at least 2 Å for each metal. Elements past Kr have def2's scalar-relativistic core potentials, and there is no other relativity, no spin–orbit coupling and no counterpoise correction. The second continuum is C-PCM, with 1.2 times the van der Waals radii (1.32 Å for H, and at least 2.4 Å for metals) and no surface tensions. The values in a vacuum are on the same structures. There most ions with two or more negative charges don't bind their last electrons, which only the basis holds in. CCSD(T) is a composite estimate of its basis limit in a vacuum, with ωB97M-V's solvation energy added: Hartree–Fock in quadruple zeta, MP2's correlation extrapolated from triple and quadruple zeta (both by PySCF), and Psi4's DLPNO-CCSD(T) less its local MP2 in triple zeta, with its normal cut-offs, but for a tight one on pairs and looser ones on triples. The bases are jun-cc-pV(n+d)Z for H, B to F and Al to Cl, cc-pwCVnZ for the d block, and aug-cc-pwCVnZ less its highest diffuse shell for the heavier p block, with core potentials from Cu on. The d block's outer cores and the heavier p block's d shells are correlated, and other cores are frozen. On 14 small reactions of ours, the local approximation was 0.014 eV (0.6% of their mean size) from canonical CCSD(T) on average, and at most 0.04 eV (3%), and bound every complex a little too weakly.", "water": "With outer waters, a water molecule's chemical potential is the step from (H₂O)₁₂ to (H₂O)₁₃, by the means of about 16 searches of each. Without them, it's that of one molecule in the continuum, at 55.34 mol/L.", "properties": "Charges, spins and Wiberg's bond orders are of ωB97M-V's orbitals in SMD, in intrinsic atomic orbitals that are built on the free atoms' Hartree–Fock orbitals. The frontier levels are that calculation's too, where the lowest empty one is often a diffuse state, and the dipole is about the centre of mass.", "tests": "Of 464 species that were searched again with twice the starts, 13 came out over 14 kJ/mol lower with outer waters, which is 2.5 powers of ten in a constant, and 13 as much higher. The largest fall was 25 kJ/mol. Of 925 searches of outer waters on ions that had several, 1 ended over 25 kJ/mol above their middle one, or the lower of two. Such a stray is left out, but wouldn't be noticed in a complex with a ligand, which nearly always has only one. In 189 reactions with no outer waters, ωB97M-V/def2-QZVPPD was 2.9 kJ/mol from the main method on average (4.2% of their free energies' mean size). In 189 reactions with no outer waters, ωB97M-V by Psi4 was 0.9 kJ/mol from the main method on average (1.3% of their free energies' mean size).", "runs": "The runs below include those on rival forms, whose warnings needn't apply to the forms that are used."}, "results": [{"model": "with 12 outer waters", "equation": "[Hg(H₂O)₆]²⁺ + CH₂N₅⁻ ⇌ [Hg(CH₃N₅)(OH)(H₂O)₂]⁺ + 3 H₂O", "known_error": "Against 553 binding constants that were measured, or follow from measured constants, ωB97M-V's values with 12 outer waters were 2.5 powers of ten off on average (50% of their mean size), with a mean error of +1.8. The other methods' average misses were: PBE0-D3(BJ) 3.3, r²SCAN-D4 2.9, CCSD(T) 2.5 (on 131). Between like-charged cases that differ only in the ion or the ligand, the 2741 changes were off by 67% of their measured mean size, and 92% of the 1754 of a power of ten or more had the right sign. Within one oxidation state, the 2708 changes were off by 67% of their measured mean size, and 92% of the 1736 of a power of ten or more had the right sign. The check of ωB97M-V, whose marks were 2 powers of ten, 50% and 85%, was missed. For the 270 with a ligand that we class, like this one, as binding by one donor, the mean error was +0.3, with a standard deviation of 1.9. For the 137 with this case's charges, the mean error was +1.3, with a standard deviation of 2.0. For the 16 with this ion, the mean error was +0.4, with a standard deviation of 3.3. Too few have this ligand to give an error for those.", "scatter": "Independent searches of one solute's outer waters scatter by about 6 kJ/mol, which here is a standard deviation of about 1.4 in the value.", "log₁₀ K of binding": {"ωB97M-V": 6.3, "PBE0-D3(BJ)": 8.7, "r²SCAN-D4": 8.0, "CCSD(T)": 10.6}, "agreement": "The 4 methods agree in sign, and span 4.3, or 68% of ωB97M-V's value. They share the structures and the model of the water, whose errors aren't in that spread."}, {"model": "with no outer waters", "equation": "[Hg(H₂O)₆]²⁺ + CH₂N₅⁻ ⇌ [Hg(CH₃N₅)(OH)(H₂O)₂]⁺ + 3 H₂O", "known_error": "Against 553 binding constants that were measured, or follow from measured constants, ωB97M-V's values with no outer waters were 9.3 powers of ten off on average (185% of their mean size), with a mean error of +9.3. The other methods' average misses were: PBE0-D3(BJ) 10.0, r²SCAN-D4 10.1, LC-ωPBE-D3(BJ) 10.4, CCSD(T) 9.1 (on 188). Between like-charged cases that differ only in the ion or the ligand, the 2741 changes were off by 121% of their measured mean size, and 93% of the 1754 of a power of ten or more had the right sign. Within one oxidation state, the 2708 changes were off by 120% of their measured mean size, and 93% of the 1736 of a power of ten or more had the right sign. The check of ωB97M-V, whose marks were 2 powers of ten, 50% and 85%, was missed. For the 270 with a ligand that we class, like this one, as binding by one donor, the mean error was +6.9, with a standard deviation of 5.1. For the 137 with this case's charges, the mean error was +7.7, with a standard deviation of 4.2. For the 16 with this ion, the mean error was +5.6, with a standard deviation of 5.1. Too few have this ligand to give an error for those.", "log₁₀ K of binding": {"ωB97M-V": 14.5, "PBE0-D3(BJ)": 19.2, "r²SCAN-D4": 17.1, "LC-ωPBE-D3(BJ)": 19.4, "CCSD(T)": 18.8}, "agreement": "The 5 methods agree in sign, and span 4.9, or 34% of ωB97M-V's value. They share the structures and the model of the water, whose errors aren't in that spread.", "in_another_continuum": {"ωB97M-V in C-PCM": 16.9}}], "free_energy's_parts_kJ_per_mol": {"ωB97M-V energy in a vacuum": -813.2, "ωB97M-V SMD solvation": 763.3, "B3LYP-D4 nuclear motion, with spin and symmetry": -33.1, "total with no outer waters": -83.0, "ωB97M-V change to the model with outer waters": 47.2, "total with 12 outer waters": -35.9}, "species": [{"species": "[Hg(H₂O)₆]²⁺", "spin": "singlet", "coordination_number": 6, "shape": "octahedral", "bonds_to_the_centre": [{"donor": "H₂O", "B3LYP-D4_lengths_Å": [2.402, 2.407, 2.409, 2.412, 2.415, 2.415], "ωB97M-V_bond_orders": [0.13, 0.12, 0.12, 0.12, 0.12, 0.12]}], "ωB97M-V_charges_e": {"Hg": 1.53, "H₂O, on average": 0.08}, "most_positive_proton": {"on": "O", "ωB97M-V_charge_e": 0.434, "B3LYP-D4_bond_length_Å": 0.972}, "ωB97M-V_levels_eV": {"highest filled": -11.367, "lowest empty": -0.404}, "ωB97M-V_dipole_D": 6.81, "ωB97M-V_SMD_solvation_energy_kJ_per_mol": -915.9, "CCSD_T1_diagnostic": 0.012, "B3LYP-D4_zero_point_energy_kJ_per_mol": 376.8, "B3LYP-D4_symmetric_stretch_of_the_bonds_to_the_centre_cm⁻¹": 297, "symmetry_number": 24, "searched": {"relaxations by the learned potential": 264, "constitutions ranked by DFT": 12, "forms that DFT began to relax": 9}, "other_forms": [{"form": "[Hg(H₂O)₇]²⁺", "spin": "singlet", "shape": "capped octahedral", "donors": {"H₂O": 7}, "free_energy_above_it_with_no_outer_waters_kJ_per_mol": {"ωB97M-V": 3.3, "PBE0-D3(BJ)": 9.0, "r²SCAN-D4": 0.2, "LC-ωPBE-D3(BJ)": 9.9}}, {"form": "[Hg(H₂O)₅]²⁺", "spin": "singlet", "shape": "trigonal bipyramidal", "donors": {"H₂O": 5}, "free_energy_above_it_with_no_outer_waters_kJ_per_mol": {"ωB97M-V": 6.7, "PBE0-D3(BJ)": 5.3, "r²SCAN-D4": 10.8, "LC-ωPBE-D3(BJ)": 2.3}}], "forms_compared_with_outer_waters": {"about": "Each is from its own search, and as DFT left it. Their free energies are by ωB97M-V and the learned potential's vibrations, and are unsure by about 10 kJ/mol. ", "forms": [{"form": "[Hg(H₂O)₆]²⁺", "spin": "singlet", "shape": "octahedral", "donors": {"H₂O": 6}, "free_energy_kJ_per_mol": 0}, {"form": "[Hg(H₂O)₇]²⁺", "spin": "singlet", "shape": "capped octahedral", "donors": {"H₂O": 7}, "free_energy_kJ_per_mol": 2}]}, "its_clusters_with_outer_waters": [{"hydrogen_bonds_given_to_the_outer_waters": 11, "hydrogen_bonds_taken_from_them": 4, "ωB97M-V_charge_on_them_e": 0.54, "B3LYP-D4_bonds_to_the_centre_Å": {"H₂O": [2.386, 2.406, 2.412, 2.422, 2.432, 2.455]}, "ωB97M-V_chemical_potential_less_that_with_no_outer_waters_kJ_per_mol": -19.4}, {"hydrogen_bonds_given_to_the_outer_waters": 11, "hydrogen_bonds_taken_from_them": 3, "ωB97M-V_charge_on_them_e": 0.63, "B3LYP-D4_bonds_to_the_centre_Å": {"H₂O": [2.362, 2.407, 2.408, 2.448, 2.449, 2.476]}, "ωB97M-V_chemical_potential_less_that_with_no_outer_waters_kJ_per_mol": -22.4}]}, {"species": "CH₂N₅⁻", "spin": "singlet", "most_positive_proton": {"on": "N", "ωB97M-V_charge_e": 0.323, "B3LYP-D4_bond_length_Å": 1.018}, "ωB97M-V_most_negative_donor's_charge_e": -0.46, "ωB97M-V_levels_eV": {"highest filled": -8.246, "lowest empty": 1.527}, "ωB97M-V_dipole_D": 6.86, "ωB97M-V_SMD_solvation_energy_kJ_per_mol": -283.6, "CCSD_T1_diagnostic": 0.0136, "B3LYP-D4_zero_point_energy_kJ_per_mol": 131.9, "symmetry_number": 1, "searched": {"relaxations by the learned potential": 176, "constitutions ranked by DFT": 1, "forms that DFT began to relax": 3}, "its_clusters_with_outer_waters": [{"hydrogen_bonds_given_to_the_outer_waters": 1, "hydrogen_bonds_taken_from_them": 5, "ωB97M-V_charge_on_them_e": -0.41, "ωB97M-V_chemical_potential_less_that_with_no_outer_waters_kJ_per_mol": 4.0}, {"hydrogen_bonds_given_to_the_outer_waters": 1, "hydrogen_bonds_taken_from_them": 6, "ωB97M-V_charge_on_them_e": -0.39, "ωB97M-V_chemical_potential_less_that_with_no_outer_waters_kJ_per_mol": 0.6}, {"hydrogen_bonds_given_to_the_outer_waters": 2, "hydrogen_bonds_taken_from_them": 6, "ωB97M-V_charge_on_them_e": -0.38, "ωB97M-V_chemical_potential_less_that_with_no_outer_waters_kJ_per_mol": 3.7}]}, {"species": "[Hg(CH₃N₅)(OH)(H₂O)₂]⁺", "spin": "singlet", "coordination_number": 4, "shape": "distorted seesaw", "opposite_each_other": ["OH and ring N (like atom 1) of CH₃N₅"], "bonds_to_the_centre": [{"donor": "ring N (like atom 1) of CH₃N₅", "B3LYP-D4_lengths_Å": [2.076], "ωB97M-V_bond_orders": [0.35]}, {"donor": "OH", "B3LYP-D4_lengths_Å": [2.005], "ωB97M-V_bond_orders": [0.48]}, {"donor": "H₂O", "B3LYP-D4_lengths_Å": [2.748, 2.791], "ωB97M-V_bond_orders": ["under 0.03", "under 0.03"]}], "ωB97M-V_charges_e": {"Hg": 1.37, "CH₃N₅": 0.2, "OH": -0.65, "H₂O, on average": 0.04}, "the_ligands'_movable_protons_are_on": {"ring N (like atom 1)": 1}, "most_positive_proton": {"on": "O", "ωB97M-V_charge_e": 0.427, "B3LYP-D4_bond_length_Å": 0.97}, "ωB97M-V_levels_eV": {"highest filled": -9.902, "lowest empty": 0.341}, "ωB97M-V_dipole_D": 16.53, "ωB97M-V_SMD_solvation_energy_kJ_per_mol": -343.8, "CCSD_T1_diagnostic": 0.0147, "B3LYP-D4_zero_point_energy_kJ_per_mol": 325.9, "symmetry_number": 1, "searched": {"relaxations by the learned potential": 220, "constitutions ranked by DFT": 32, "forms that DFT began to relax": 9}, "other_forms": [{"form": "[Hg(CH₃N₅)(OH)(H₂O)]⁺", "spin": "singlet", "shape": "T-shaped", "donors": {"ring N (like atom 1) of CH₃N₅": 1, "H₂O": 1, "OH": 1}, "the_ligands'_movable_protons_are_on": {"ring N (like atom 1)": 1}, "free_energy_above_it_with_no_outer_waters_kJ_per_mol": {"ωB97M-V": -5.4, "PBE0-D3(BJ)": -8.1, "r²SCAN-D4": -4.3, "LC-ωPBE-D3(BJ)": -8.4}}, {"form": "[Hg(CH₃N₅)(OH)]⁺", "spin": "singlet", "shape": "linear", "donors": {"ring N (like atom 1) of CH₃N₅": 1, "OH": 1}, "the_ligands'_movable_protons_are_on": {"ring N (like atom 1)": 1}, "free_energy_above_it_with_no_outer_waters_kJ_per_mol": {"ωB97M-V": -6.5, "PBE0-D3(BJ)": -9.2, "r²SCAN-D4": -2.7, "LC-ωPBE-D3(BJ)": -13.3}}], "B3LYP-D4_harmonic_wavenumbers_cm⁻¹": "19 32 48 63 75 88 104 108 129 148 169 205 210 221 236 239 248 285 310 379 470 553 574 664 686 748 769 936 1035 1066 1086 1143 1188 1358 1480 1496 1555 1572 1590 1712 3307 3567 3625 3761 3765 3770 3844 3845", "B3LYP-D4_atoms_Å": "Hg 0.000 0.000 0.000; N 2.362 2.582 -0.624; C 1.074 2.880 -0.577; N 0.038 2.051 -0.323; N -1.112 2.775 -0.384; N -0.841 3.984 -0.655; N 0.501 4.085 -0.782; H 3.044 3.318 -0.785; H 2.674 1.634 -0.371; O -0.287 -1.940 0.416; O 0.803 -0.142 -2.624; O 2.784 -0.117 0.169; H 0.949 4.977 -0.998; H 0.587 -2.362 0.363; H 1.167 -1.022 -2.807; H 1.562 0.456 -2.718; H 3.141 -0.329 1.046; H 3.153 -0.789 -0.426", "its_clusters_with_outer_waters": [{"hydrogen_bonds_given_to_the_outer_waters": 6, "hydrogen_bonds_taken_from_them": 3, "ωB97M-V_charge_on_them_e": 0.2, "B3LYP-D4_bonds_to_the_centre_Å": {"ring N (like atom 1) of CH₃N₅": [2.091], "OH": [2.039], "H₂O": [2.7, 2.784]}, "ωB97M-V_chemical_potential_less_that_with_no_outer_waters_kJ_per_mol": 1.9}], "the_first_cluster's_B3LYP-D4_atoms_Å": "Hg 0.000 0.000 0.000; N 2.296 2.660 -0.128; C 1.011 2.926 -0.389; N -0.006 2.046 -0.434; N -1.132 2.722 -0.771; N -0.851 3.953 -0.937; N 0.469 4.114 -0.709; H 2.913 3.448 0.056; H 2.511 1.763 0.335; O -0.084 -1.959 0.561; O 0.756 -0.360 -2.567; O 2.568 0.101 1.071; H 0.935 5.058 -0.784; H 0.842 -2.262 0.497; H 1.014 -1.306 -2.601; H 1.605 0.140 -2.614; H 2.283 0.015 2.010; H 2.712 -0.805 0.729; O -1.689 0.818 2.149; H -1.006 1.455 2.464; H -1.478 -0.023 2.617; O 1.373 -3.090 -2.394; H 1.671 -3.669 -3.111; H 0.471 -3.406 -2.126; O -3.348 4.491 3.357; H -4.096 4.845 3.861; H -3.658 3.612 3.017; O 0.277 2.498 3.130; H -0.175 3.105 3.776; H 0.771 3.072 2.525; O -1.105 -3.511 -1.380; H -0.820 -2.948 -0.608; H -1.316 -4.377 -1.000; O 1.622 6.564 -0.927; H 2.444 6.564 -1.444; H 1.868 6.951 -0.071; O 4.733 -0.915 -1.496; H 5.359 -0.572 -0.841; H 4.108 -1.475 -0.980; O 2.792 -2.450 -0.173; H 2.333 -2.769 -0.993; H 3.171 -3.237 0.245; O 3.152 1.041 -2.623; H 3.756 0.381 -2.202; H 3.009 1.716 -1.936; O 1.546 0.140 3.633; H 1.132 1.036 3.573; H 2.139 0.170 4.399; O -1.114 4.035 4.847; H -1.942 4.249 4.342; H -0.713 4.892 5.055; O -0.664 -1.556 3.223; H 0.136 -1.057 3.498; H -0.459 -1.822 2.293; O -4.085 2.051 2.367; H -4.642 1.565 2.994; H -3.237 1.536 2.320"}], "run_times": ["a search by a learned potential (OrbMol-v2, with a cheap continuum), with single points by B3LYP-D4 in C-PCM water in PySCF, 3 runs (3 to 19 atoms): 18 to 191 s each on 8 vCPUs (AMD EPYC).", "relaxation of the likeliest forms by B3LYP-D4 in C-PCM water, in PySCF, 4 runs (19 to 24 atoms): 217 to 850 s each on 8 vCPUs (AMD EPYC, Intel Xeon).", "a search by a learned potential (OrbMol-v2, with a cheap continuum), with single points and forces by B3LYP-D4 in C-PCM water in PySCF (22 atoms): 355 s on 8 vCPUs (AMD EPYC).", "relaxation of the likeliest forms by B3LYP-D4 in C-PCM water, in PySCF, 2 runs (3 to 8 atoms): 17 to 67 s each on 4 vCPUs (AMD EPYC).", "vibrations by B3LYP-D4 in C-PCM water, in PySCF, 2 runs (3 to 8 atoms): 5 to 66 s each on 4 vCPUs (AMD EPYC).", "def2-TZVPD single points in PySCF, in four functionals in SMD water, and in ωB97M-V also in C-PCM and a vacuum, 12 runs (3 to 22 atoms): 11 to 466 s each on 4 vCPUs (AMD EPYC, Intel Xeon).", "vibrations by B3LYP-D4 in C-PCM water, in PySCF, 7 runs (12 to 22 atoms): 173 to 445 s each on 16 vCPUs (AMD EPYC, Intel Xeon).", "a search of outer waters by a learned potential (OrbMol-v2, with a cheap continuum), 10 runs (44 to 58 atoms): 606 to 1,504 s each on 32 vCPUs (AMD EPYC, Intel Xeon).", "relaxation with outer waters by B3LYP-D4 in C-PCM water, in PySCF, 10 runs (44 to 58 atoms): 413 to 1,632 s each on 16 vCPUs (AMD EPYC, Intel Xeon).", "def2-TZVPD single points in PySCF, in three functionals in SMD water, 4 runs (54 to 58 atoms): 619 to 980 s each on 32 vCPUs (AMD EPYC).", "def2-TZVPD single points in PySCF, in three functionals in SMD water, 6 runs (44 to 55 atoms): 691 to 1,206 s each on 16 vCPUs (AMD EPYC, Intel Xeon).", "vibrations with outer waters by B3LYP-D4 in C-PCM water, in PySCF, 10 runs (44 to 57 atoms): 1,327 to 3,200 s each on 32 vCPUs (AMD EPYC, Intel Xeon).", "a search by a learned potential (OrbMol-v2, with a cheap continuum), with single points and forces by B3LYP-D4 in C-PCM water in PySCF (24 atoms): 399 s on 16 vCPUs (AMD EPYC).", "a search for forms with more bound waters by a learned potential (OrbMol-v2, with a cheap continuum), with single points by B3LYP-D4 in C-PCM water in PySCF (24 atoms): 151 s on 8 vCPUs (AMD EPYC)."]}